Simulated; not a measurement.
{"formula": "C10H12N2O", "space_group": "P-1", "property": "band gap", "method": {"name": "HSE06, without phonons or spin–orbit coupling, but for the values that name the coupling", "program": "dft", "known_error": ""}, "notes": ["Coordinates of k are in the reciprocal axes of the conventional cell."], "structure": {"cell": {"a": 5.235, "b": 8.08, "c": 10.916, "alpha": 106.7, "beta": 95.05, "gamma": 89.82}, "sites": [["C", "2i", 0.0504, 0.1249, 0.2097], ["C", "2i", 0.0628, 0.198, 0.3424], ["C", "2i", 0.1201, 0.8481, 0.5875], ["C", "2i", 0.1407, 0.9955, 0.8527], ["C", "2i", 0.2257, 0.5406, 0.8644], ["C", "2i", 0.3141, 0.967, 0.6504], ["C", "2i", 0.3256, 0.0434, 0.7834], ["C", "2i", 0.368, 0.4401, 0.6421], ["C", "2i", 0.4228, 0.5598, 0.7772], ["C", "2i", 0.4705, 0.8311, 0.1548], ["H", "2i", 0.1112, 0.7915, 0.4842], ["H", "2i", 0.192, 0.1627, 0.1555], ["H", "2i", 0.1317, 0.6178, 0.0516], ["H", "2i", 0.1517, 0.0536, 0.9555], ["H", "2i", 0.2148, 0.2908, 0.3903], ["H", "2i", 0.1949, 0.478, 0.5946], ["H", "2i", 0.3281, 0.8057, 0.2152], ["H", "2i", 0.338, 0.3069, 0.6428], ["H", "2i", 0.388, 0.4628, 0.18], ["H", "2i", 0.4602, 0.0019, 0.5971], ["H", "2i", 0.4285, 0.6953, 0.7774], ["H", "2i", 0.4718, 0.5556, 0.4145], ["O", "2i", 0.0407, 0.4379, 0.8281], ["N", "2i", 0.2556, 0.6396, 0.9886], ["N", "2i", 0.457, 0.7524, 0.0338]], "relaxed_in": "r²SCAN+rVV10", "starting_structure": "a measured one from the Crystallography Open Database"}, "values": {"band_gap_eV": 3.64, "gap_type": "indirect", "valence_top_at": "zone-boundary point k = (0.5, 0, −0.5)", "conduction_bottom_at": "Γ", "least_direct_gap_eV": 3.78, "least_direct_gap_at": "Γ", "band_gap_with_spin_orbit_eV": 3.64}, "ground_state": {"method": "r²SCAN+rVV10", "program": "dft", "energy_above_hull_meV_per_atom": 183, "band_gap_eV": 2.89, "magnetic_order": "none"}, "notes_on_the_results": {"notes": ["Spin–orbit coupling doesn't change the gap in r²SCAN on this structure, and so is taken not to change HSE06's.", "The remaining notes are on the crystal's structure and ground state.", "Its volume ends 11% smaller and its cell's b ends 9% shorter than in the measured structure from which it began. The calculation leaves out thermal and zero-point expansion."]}, "run_times": {"this_property": ["HSE06 single point with band energies (50 atoms, 30 k-points, bands at 7 k-points): 48 s on 32 vCPUs (Intel Xeon).", "r²SCAN single point, 2 runs (50 atoms): 10 s (24 k-points) and 23 s (96 k-points) on 16 vCPUs (Intel Xeon).", "r²SCAN single point with band energies, 3 runs (50 atoms, 24 k-points): from 10 s (bands at 15 k-points) to 29 s (bands at 113 k-points) on 16 vCPUs (Intel Xeon), summing to 57 s.", "r²SCAN+SOC single point with band energies (50 atoms, 24 k-points, with a search for the band edges over many further k-points): 25 s on 16 vCPUs (Intel Xeon).", "Together these used 56 vCPU-minutes.", "Of these, the runs added for a study of the band edges with spin–orbit coupling (methods run: r²SCAN, r²SCAN+SOC) used 31 vCPU-minutes.", "A calculation may also rest on runs that weren't added for it."]}}